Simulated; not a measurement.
{"formula": "Sr2CaPd2Pt7", "space_group": "R-3m", "property": "plasma frequency and Fermi velocity", "method": {"name": "r²SCAN", "program": "The DFT code and BoltzTraP2 26.3.1", "known_error": "In our tests on 28 metals, its plasma frequencies missed the measured ones by 13% in the median and were mostly too high, most of all in the magnets Fe and FeSn, at 1.7 and 2.6 times the measured."}, "notes": ["BoltzTraP2 interpolated the bands from 663 irreducible k-points. The sums over the Fermi surface are at 300 K, without spin–orbit coupling. The plasma frequency is Drude's, unscreened. All electrons are taken to have one mean free path λ, which isn't calculated. Correlations that make electrons heavier are left out."], "values": {"plasma_frequency_eV": 3.5, "rms_fermi_velocity_1e5_m_per_s": 4.07, "resistivity_times_mean_free_path_1e-16_ohm_m2": 18.1, "lowest_plasma_frequency_eV": 1.81, "highest_plasma_frequency_eV": 4.09, "resistivity_times_mean_free_path_along_best_axis_1e-16_ohm_m2": 13.6, "resistivity_times_mean_free_path_along_worst_axis_1e-16_ohm_m2": 56.2}, "structure": {"cell": {"a": 5.424, "c": 26.785}, "sites": [["Sr", "6c", 0, 0, 0.1407], ["Ca", "3a", 0, 0, 0], ["Pd", "6c", 0, 0, 0.332], ["Pt", "3b", 0, 0, 0.5], ["Pt", "18h", 0.1658, 0.8342, 0.2502]], "relaxed_in": "r²SCAN", "starting_structure": "a calculated one from the Open Quantum Materials Database"}, "ground_state": {"method": "r²SCAN", "program": "dft", "energy_above_hull_meV_per_atom": 40, "magnetic_order": "none"}, "notes_on_the_results": {"notes": ["The plasma frequency is 4.09 eV in the ab plane and 1.81 along c, with a root mean square of 3.50. On their own k-mesh, these sums have 0.54 states per eV and atom at the Fermi level.", "The resistivity times λ is 13.6 × 10⁻¹⁶ Ω m² in the ab plane and 56.2 along c, with a harmonic mean of 18.1."]}, "run_times": {"this_property": ["r²SCAN single point with band energies, 7 runs (12 atoms, 242 k-points): from 10 s (bands at 48 k-points) to 82 s (bands at 663 k-points) on 16 vCPUs (Intel Xeon), summing to 4.7 min.", "BoltzTraP2, band interpolation and Boltzmann transport, 4 runs (12 atoms, 7 bands): from 3 s (48 irreducible k-points) to 5 s (663 irreducible k-points) on 4 vCPUs (AMD EPYC), summing to 16 s.", "Together these used 76 vCPU-minutes."]}}